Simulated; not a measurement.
{"formula": "Lu3Al5O12", "space_group": "Ia-3d", "property": "surface energy and band edges", "of": {"face": "(1 0 0)", "terminations": ["half a plane of LuAl, with 2 O at 0.29 Å beneath it as cut", "half a plane of LuAl, with 2 O at 0.29 Å beneath it as cut"]}, "method": {"name": "r²SCAN on a slab, with HSE06 for the band edges that are marked so", "program": "dft", "known_error": "In our tests on ten faces, ionisation energies were on average 0.4 eV off in HSE06 and 0.8 in r²SCAN, and up to 1.1 and 1.7 too low (MgO), and seven faces' affinities 0.3 and 0.4 eV off on average, and up to 0.9 and 1.2; the surface energy is untested."}, "notes": ["The band edges are the crystal's own, and leave out the face's states in the gap, which either side may hold.", "The cut leaves half of one plane on each side, and a face that ends in a whole plane can have very different values.", "The cut breaks 11.3 Lu–O (2.28 to 2.40 Å) and 8.5 Al–O (1.76 to 1.92 Å) bonds per nm², for the two new faces together.", "The slab's two sides end in the same planes, but their atoms may lie differently, so its energy and stress are their means, and any pair of numbers has one for each.", "The slab is bare and stoichiometric. A learned potential (PET-OMat) chose its cut and starting positions, from which r²SCAN relaxed it, with its middle held. A reconstruction may have been missed.", "The remaining notes are on the crystal's structure and ground state.", "The gap in r²SCAN is typically 20 to 30% too narrow, by our tests."], "caution": "Some of these results are doubtful; see the notes after them.", "values": {"mean_surface_energy_J_per_m2": 1.96, "ionisation_energy_eV": [6.91, 7.04], "electron_affinity_eV": [1.62, 1.75], "ionisation_energy_hse06_eV": [7.79, 7.93], "electron_affinity_hse06_eV": [1.16, 1.29], "filled_surface_states_above_valence_top_eV": 1.54, "empty_surface_states_below_conduction_bottom_eV": 1.41, "mean_tensile_surface_stress_averaged_over_directions_N_per_m": 1.6, "outer_atoms_move_out_from_slab_middle_A": [{"Lu": -0.23, "Al": -0.17}, {"Lu": -0.16, "Al": -0.34}]}, "structure": {"cell": {"a": 11.898}, "sites": [["Lu", "24c", 0.125, 0, 0.25], ["Al", "16a", 0, 0, 0], ["Al", "24d", 0.375, 0, 0.25], ["O", "96h", 0.0298, 0.0522, 0.6495]], "relaxed_in": "r²SCAN", "starting_structure": "a calculated one from the Materials Project", "slab": {"atoms": 240, "thickness_A": 17.8, "surface_cell": {"a": 11.9, "b": 11.9, "gamma": 90.0}}}, "ground_state": {"method": "r²SCAN", "program": "dft", "energy_above_hull_meV_per_atom": 0, "magnetic_order": "none"}, "notes_on_the_results": {"notes": ["Relaxing forms new Al–O bonds of 1.90 Å in place of severed ones.", "It moves O atoms by up to 1.8 Å, so the values are of a face that has rearranged, and may no longer end as it was cut."]}, "run_times": {"this_property": ["The learned potential PET-OMat, first guess at the structure, which DFT may not use (80 atoms): 11 s on 4 vCPUs (AMD EPYC).", "The learned potential PET-OMat, screening and relaxations of candidate slabs, 4 runs: from 9 s (at most 128 atoms) to 7.3 min (at most 200 atoms, 2 faces) on 16 vCPUs, summing to 12 min.", "r²SCAN single point, 11 runs: from 50 s (160 atoms, 4 k-points, cell with vacuum) to 14 min (240 atoms, 36 k-points, cell with vacuum) on 16 vCPUs (AMD EPYC), summing to 46 min.", "r²SCAN single point (240 atoms, 36 k-points, cell with vacuum): 22 min on 32 vCPUs (Intel Xeon).", "r²SCAN single point, 4 runs: from 28 s (80 atoms, 12 k-points) to 9.1 min (80 atoms, 275 k-points) on 4 vCPUs (AMD EPYC), summing to 13 min.", "r²SCAN relaxation in a fixed cell (160 atoms, 4 k-points, cell with vacuum, 13 steps): 3.8 min on 16 vCPUs (AMD EPYC).", "r²SCAN relaxation in a fixed cell, 3 runs (4 k-points, cell with vacuum): from 94 s (160 atoms, 7 steps) to 3.7 min (240 atoms, 7 steps) on 16 vCPUs (AMD EPYC), summing to 8.0 min.", "r²SCAN single point with band energies, 2 runs (240 atoms, 4 k-points, bands at 14 k-points, cell with vacuum): 7.6 to 8.9 min each on 16 vCPUs (AMD EPYC).", "r²SCAN single point with band energies (80 atoms, 2×2×2 k-mesh, bands at 1 k-point): 22 s on 4 vCPUs (AMD EPYC).", "HSE06 single point (80 atoms, 2×2×2 k-mesh): 35 s on 16 vCPUs (AMD EPYC).", "HSE06 single point, 2 runs (160 atoms, 4 k-points, cell with vacuum): 9.2 to 9.8 min each on 16 vCPUs (AMD EPYC).", "Together these used 41 vCPU-hours.", "These runs were for 4 cuts of its faces together."]}}